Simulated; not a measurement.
{"title": "Diffusion of Fe through β-W, by vacancies", "series": ["Fe in elemental metals, on the host's site", "Guests in β-W, on the host's site"], "method": "Plane-wave PAW DFT in our DFT code, in a neutral periodic cell of the ideal crystal, of fixed size, at 0 K, with no zero-point energy or spin–orbit coupling. The learned potential PET-OMat-S 1.0 proposed starting structures, and gives none of the values. r²SCAN relaxed them with quicker settings: a 2×2×2 k-mesh, a smearing of 0.2 eV, coarser grids, larger cores for a host's late metals, and plane waves that fade out around 390 eV. r²SCAN's energies are single points at those structures, on a 5×5×5 mesh (interpolated from a coarser one) with that cutoff at 510 eV and a search for lower electronic and magnetic states, and are extrapolated from a smearing of 0.1 eV to none. PBEsol, RPBE and optB86b-vdW gave single points on the coarse mesh, with spin only where r²SCAN has moments and with those structures stretched to each one's own lattice, and take r²SCAN's correction for the mesh.", "search": "The potential found 16 forms and tried 54 paths between them. r²SCAN then made 23 relaxations, screened the saddles that could matter by single points, and made 11 climbing-image elastic bands, from bent starts. No saddle's vibrations were calculated. The search allows one vacancy, within 5.1 Å of the guest, and at most one host atom on a wrong site, so it leaves out clusters of vacancies. This is diffusion through the perfect lattice, while in a real film grain boundaries are often much faster.", "definitions": "The migration barrier is the highest saddle of the lowest path found on which the guest can travel without end, over the defect's lowest form. The pair has to travel as a whole, so the vacancy must also get round the guest, or leave it and come back. A binding energy is positive where the two attract. The activation energies are the highest saddle over the lone guest on its site, with and without the cost of making the vacancy, and hold at low temperature while few guests are paired. But where a vacancy costs less than the binding energy, most guests on these sites are paired in equilibrium, so the one with equilibrium vacancies counts from the pair, and equals the migration barrier. Clusters aren't allowed for. A guest that prefers another sort of site has to pay that difference too. A removed host atom joins the host. A relaxation volume is by how much the defect would swell a free crystal, and directions are on the conventional cell's three axes.", "known_errors": "Against measurements, the main method's activation energies were 7% off on average (0.23 eV, and at worst 32% too low, for Pt in Pt) for self-diffusion in 9 metals, and 6% off on average (0.22 eV, and at worst 17% too high, for Al in Zr) for 14 solutes in Ni, W, Ti and Zr. Differences between guests in one host were off by 0.28 eV, which is 74% of their mean size, and 10 of the 11 over 0.3 eV had the right sign. That misses our mark for the differences. The barrier wasn't checked apart from the other terms. In tests, a final mesh 1.6 times as dense moved 9 barriers by 0.01 eV on average (0.4% of their size, and 0.03 eV at most), and 21 vacancies' formation energies by 0.03 eV on average (1.4% of their size, and 0.13 eV at most). Cells of twice the size moved 14 barriers by 0.09 eV on average (3.0% of their size, and 0.39 eV at most), and 12 vacancies' formation energies by 0.07 eV on average (2.3% of their size, and 0.29 eV at most). VASP in our DFT code's place moved 7 barriers by 0.01 eV on average (0.3% of their size, and 0.02 eV at most), and 4 vacancies' formation energies by 0.01 eV on average (0.3% of their size, and 0.02 eV at most). The search can miss a lower path or form. Of 53 routes that a test searched again, twice as hard and with other potentials, 4 ended with a saddle or a resting form over 0.1 eV lower, and 2 with one that much higher, by up to 23% of the barrier. Binding energies are less sure in proportion. The denser mesh moved 7 of them by 0.03 eV on average (9% of their size, and 0.06 eV at most), and the larger cells moved 10 by 0.04 eV (10%, and 0.14 eV at most).", "host": {"name": "β-W", "structure": "A15 (the β phase)", "space_group": "Pm-3n (223)", "r²SCAN lattice constants, Å": [5.054, 5.054, 5.054], "r²SCAN bulk modulus, GPa": 314, "supercell": "128 sites, at least 14.29 Å from their images"}, "values": {"migration barrier, eV": {"r²SCAN": 3.01, "PBEsol": 2.83, "RPBE": 2.79, "optB86b-vdW": 2.74}, "vacancy's formation energy, eV": {"r²SCAN": 3.76, "PBEsol": 3.75, "RPBE": 3.47, "optB86b-vdW": 3.61}, "activation energy with equilibrium vacancies, eV": {"r²SCAN": 6.73, "PBEsol": 6.56, "RPBE": 6.21, "optB86b-vdW": 6.33}, "binding energy of the lowest pair, eV": {"r²SCAN": 0.05, "PBEsol": 0.02, "RPBE": 0.05, "optB86b-vdW": 0.02}, "activation energy at a fixed concentration of vacancies, eV": {"r²SCAN": 2.96, "PBEsol": 2.8, "RPBE": 2.74, "optB86b-vdW": 2.72}, "the path's highest hop that moves the guest": {"in which": "the guest moves 2.76 Å", "its top over the lowest pair, eV": {"r²SCAN": 2.31, "PBEsol": 2.48, "RPBE": 2.27, "optB86b-vdW": 2.36}}, "directions": "That barrier is for travel in all three dimensions.", "agreement": "r²SCAN, PBEsol, RPBE and optB86b-vdW put the migration barrier from 2.74 to 3.01 eV, a spread of 9% of r²SCAN's value."}, "rates": {"about": "Each is log₁₀ of a rate in s⁻¹, as ν exp(−E/kT) with that functional's energy. ν is 3.1 THz, the frequency in a sine-shaped well of the limiting hop's r²SCAN height, length and mass. That leaves out the entropy and the number of equivalent hops, which can add two or more decades, and an error of 0.1 eV is 0.75 decades at 400 °C.", "one pair's passages over the highest saddle": {"100 °C": {"r²SCAN": -28.2, "PBEsol": -25.7, "RPBE": -25.2, "optB86b-vdW": -24.5}, "400 °C": {"r²SCAN": -10.1, "PBEsol": -8.7, "RPBE": -8.4, "optB86b-vdW": -8.0}, "800 °C": {"r²SCAN": -1.7, "PBEsol": -0.8, "RPBE": -0.6, "optB86b-vdW": -0.4}}, "one guest atom's, with equilibrium vacancies": {"100 °C": {"r²SCAN": -78.4, "PBEsol": -76.1, "RPBE": -71.4, "optB86b-vdW": -73.0}, "400 °C": {"r²SCAN": -37.9, "PBEsol": -36.6, "RPBE": -34.0, "optB86b-vdW": -34.9}, "800 °C": {"r²SCAN": -19.1, "PBEsol": -18.3, "RPBE": -16.7, "optB86b-vdW": -17.2}}}, "the lowest form, in r²SCAN": {"form": "The guest is on a site of W, 0.02 Å from its centre. Empty site: W (2.8 Å from the guest).", "guest's nearest atoms' distances, Å": {"W": [2.69, 2.78, 2.78, 2.79, 2.79, 2.79, 2.79, 2.79, 2.79, 2.8, 2.83]}, "guest's Bader charge, e": -0.17, "guest's Bader volume, Å³": 13.3, "guest's moment, μB": 2.43, "relaxation volume, Å³": -10.9, "guest's moment in the other methods, μB": {"PBEsol": 1.34, "RPBE": 1.78, "optB86b-vdW": 1.48}, "atoms around the guest (x y z from it, Å)": "W -1.10 0.00 2.46; W 2.47 -1.27 0.00; W 2.47 1.27 0.00; W -0.02 -2.50 1.24; W -0.02 2.50 1.24; W -2.49 -1.26 -0.02; W -2.49 1.26 -0.02; W -0.01 -2.48 -1.28; W -0.01 2.48 -1.28; W 1.24 0.00 -2.51; W -1.28 0.00 -2.53"}, "the highest saddle, in r²SCAN": {"on a hop in which": "an atom of W moves 2.67 Å", "that atom's nearest atoms' distances, Å": {"W": [2.52, 2.6, 2.71, 2.76, 2.98, 3.13, 3.23], "Fe": [2.6]}, "guest's nearest atoms' distances, Å": {"W": [2.47, 2.57, 2.6, 2.68, 2.7, 2.85, 2.92, 2.96, 3.0, 3.01, 3.04, 3.08]}, "guest's Bader charge, e": 0.01, "guest's Bader volume, Å³": 11.9, "guest's moment, μB": 2.46, "relaxation volume, Å³": -9.9, "guest's moment in the other methods, μB": {"PBEsol": 1.23, "RPBE": 1.76, "optB86b-vdW": 1.41}, "atoms around the guest (x y z from it, Å)": "W -2.46 0.14 0.13; W 2.57 0.05 0.01; W 1.25 1.81 1.39; W -1.22 0.13 -2.38; W 1.28 -2.38 0.12; W -1.15 0.19 2.60; W -1.24 -2.39 -1.14; W 1.29 -1.14 -2.41; W -1.23 -2.35 1.39; W 1.30 1.39 -2.33; W 1.30 -0.93 2.59; W -1.16 2.63 -1.11; W -1.31 2.69 1.40"}, "path": {"about": "Energies here are r²SCAN's with the quicker settings, over form A, which is the lowest with the final ones. These hops can be repeated without end, and each round advances the guest by 5.05 Å along [0 0 1] on average.", "forms": {"A": {"energy, eV": 0.0, "form": "The guest is on a site of W, 0.02 Å from its centre. Empty site: W (2.8 Å from the guest)."}, "B": {"energy, eV": 0.03, "form": "The guest is on a site of W, 0.01 Å from its centre. Empty site: W (4.6 Å from the guest)."}, "C": {"energy, eV": 0.62, "form": "The guest is on a site of W, 0.03 Å from its centre. Empty site: W (5.0 Å from the guest)."}, "D": {"energy, eV": 0.94, "form": "The guest is on a site of W, 0.05 Å from its centre. Empty site: W (2.8 Å from the guest)."}, "E": {"energy, eV": 0.46, "form": "The guest is on a site of W, 0.02 Å from its centre. Empty site: W (3.1 Å from the guest)."}}, "hops": [{"from": "A", "to": "B", "in which": "an atom of W moves 2.22 Å", "top, eV": 2.09}, {"from": "B", "to": "C", "in which": "an atom of W moves 2.68 Å", "top, eV": 2.9}, {"from": "C", "to": "B", "in which": "an atom of W moves 2.68 Å", "top, eV": 2.9}, {"from": "B", "to": "A", "in which": "an atom of W moves 2.22 Å", "top, eV": 2.09}, {"from": "A", "to": "D", "in which": "the guest moves 2.76 Å", "top, eV": 2.32}, {"from": "D", "to": "E", "in which": "an atom of W moves 2.67 Å", "top, eV": 2.99}, {"from": "E", "to": "E", "in which": "an atom of W moves 2.23 Å", "top, eV": 2.33}, {"from": "E", "to": "D", "in which": "an atom of W moves 2.67 Å", "top, eV": 2.99}, {"from": "D", "to": "A", "in which": "the guest moves 2.76 Å", "top, eV": 2.32}]}, "run_times": ["r²SCAN relaxation of the perfect supercell, in our DFT code (128 atoms): 149 s on 16 vCPUs (AMD EPYC).", "r²SCAN single points at the full cutoff, on the fine mesh with a search for lower electronic states, and on the coarse mesh, in our DFT code (128 atoms): 748 s on 32 vCPUs (Intel Xeon).", "single points in PBEsol, RPBE, optB86b-vdW, in our DFT code, 2 runs (127 to 128 atoms): 363 to 860 s each on 8 vCPUs (AMD EPYC, Intel Xeon).", "relaxations of a reference crystal or molecule in each functional, in our DFT code, 6 runs (1 to 8 atoms): 8 to 35 s each on 8 vCPUs (AMD EPYC).", "a search for forms and paths with the learned potential PET-OMat-S 1.0, which only proposes structures (127 atoms): 530 s on 8 vCPUs (AMD EPYC).", "a stretch of the search for the lowest path, which is many r²SCAN relaxations and elastic bands, in our DFT code (127 atoms): 638 s on one H100.", "r²SCAN single points at the full cutoff, on the fine mesh with a search for lower electronic states, and on the coarse mesh, in our DFT code, 8 runs (127 to 128 atoms): 39 to 49 s each on one H100.", "single points in PBEsol, RPBE, optB86b-vdW, in our DFT code, 2 runs (127 to 128 atoms): 41 to 282 s each on one H100.", "a search for single sites' forms with the learned potential PET-OMat-S 1.0, which only proposes structures, 2 runs (127 to 128 atoms): 119 to 519 s each on 4 vCPUs (AMD EPYC).", "r²SCAN relaxations of one site, in our DFT code, 2 runs (127 to 128 atoms): 580 to 995 s each on 8 vCPUs (AMD EPYC 9755, Intel Xeon).", "r²SCAN single points at the full cutoff, on the fine mesh with a search for lower electronic states, and on the coarse mesh, in our DFT code (127 atoms): 2,201 s on 16 vCPUs (AMD EPYC)."]}